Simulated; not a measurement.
{"formula": "Cs2MnV2O6Br2", "space_group": "Cmm2", "property": "Raman spectrum", "method": {"name": "harmonic modes at Γ, from force constants by displacements in r²SCAN+U, and Born charges and Raman tensors by perturbation theory in PBEsol, with Placzek's formula for a powder's areas at 532 nm and 300 K, off resonance", "program": "The DFT code, with our own scripts for the modes, their symmetries and their areas", "known_error": "In our tests on 11 magnets with a gap, ten of them with a U, half of 62 measured Raman lines were met within 1.2%, and nine in ten within 3.8%."}, "notes": ["Strongest means of largest area. Widths aren't calculated, and a narrow line may stand taller.", "At third order the DFT code takes a magnet only in a GGA without a U, whose gap is usually far too narrow, and the response may then be several times too large. So the lines' areas, the permittivity and any longitudinal frequency are unsettled, and nothing that rests on them counts as a value.", "Only a few kinds of bond are examined in naming a mode's motion, so it may also stretch others.", "The magnetic order has less symmetry than the atoms, and the modes are averaged over its domains, so any splitting that it causes is left out.", "Scattering by magnons is left out.", "The remaining notes are on the crystal's structure and ground state.", "In our tests on oxides of divalent Mn or Ni, the gap in r²SCAN with a U was mostly too narrow, by up to 1.8 eV.", "r²SCAN+U can choose the wrong magnetic order, or give one to a crystal that really has none."], "caution": "Some of these results are doubtful; see the notes after them.", "structure": {"cell": {"a": 5.671, "b": 17.862, "c": 5.724}, "sites": [["Cs", "4e", 0, 0.3656, 0], ["Mn", "2a", 0, 0, 0.467], ["V", "4e", 0, 0.1999, 0.4943], ["O", "4c", 0.25, 0.25, 0.3833], ["O", "4e", 0, 0.1117, 0.3972], ["O", "4e", 0, 0.2018, 0.7769], ["Br", "2a", 0, 0, 0.9275], ["Br", "2b", 0, 0.5, 0.4745]], "relaxed_in": "r²SCAN+U (U = 1.7 eV on Mn and 1 eV on V)", "starting_structure": "a calculated one from the Materials Project"}, "values": {"lines_allowed_by_symmetry": 36, "strongest_line_cm-1": null, "strongest_line_percent_of_area": null, "strongest_line_efficiency_1e-9_per_cm_per_sr": null, "total_efficiency_1e-9_per_cm_per_sr": null, "lines": [{"frequency_cm-1": 25, "symmetry": "B1", "area_percent_of_strongest": null, "kinetic_energy_and_motion": "O 46%, Br 25%, Cs 16%"}, {"frequency_cm-1": 43, "symmetry": "A2", "area_percent_of_strongest": null, "kinetic_energy_and_motion": "Cs 99%"}, {"frequency_cm-1": 49, "symmetry": "B2", "area_percent_of_strongest": null, "kinetic_energy_and_motion": "Cs 88%"}, {"frequency_cm-1": 50, "symmetry": "B1", "area_percent_of_strongest": null, "kinetic_energy_and_motion": "Mn 32%, V 22%, O 21%"}, {"frequency_cm-1": 56, "symmetry": "B1", "area_percent_of_strongest": null, "kinetic_energy_and_motion": "Mn 48%, O 16%"}, {"frequency_cm-1": 60, "symmetry": "A1", "area_percent_of_strongest": null, "kinetic_energy_and_motion": "Cs 52%, Br 25%, Mn 17%"}, {"frequency_cm-1": 65, "symmetry": "A1", "area_percent_of_strongest": null, "kinetic_energy_and_motion": "Cs 48%, Br 20%"}, {"frequency_cm-1": 66, "symmetry": "B2", "area_percent_of_strongest": null, "kinetic_energy_and_motion": "Br 86%"}, {"frequency_cm-1": 69, "symmetry": "B2", "area_percent_of_strongest": null, "kinetic_energy_and_motion": "Cs 58%"}, {"frequency_cm-1": 73, "symmetry": "A1", "area_percent_of_strongest": null, "kinetic_energy_and_motion": "Cs 45%, V 17%, O 16%"}, {"frequency_cm-1": 77, "symmetry": "B1", "area_percent_of_strongest": null, "kinetic_energy_and_motion": "Br 69%, O 16%"}, {"frequency_cm-1": 87, "symmetry": "B2", "area_percent_of_strongest": null, "kinetic_energy_and_motion": "Br 67%"}, {"frequency_cm-1": 89, "symmetry": "A1", "area_percent_of_strongest": null, "kinetic_energy_and_motion": "Br 54%, Mn 17%, Cs 15%"}, {"frequency_cm-1": 110, "symmetry": "B2", "area_percent_of_strongest": null, "kinetic_energy_and_motion": "O 65%, V 25%"}, {"frequency_cm-1": 117, "symmetry": "A2", "area_percent_of_strongest": null, "kinetic_energy_and_motion": "O 86%"}, {"frequency_cm-1": 117, "symmetry": "A1", "area_percent_of_strongest": null, "kinetic_energy_and_motion": "O 44%, Mn 34%"}, {"frequency_cm-1": 126, "symmetry": "B1", "area_percent_of_strongest": null, "kinetic_energy_and_motion": "Br 59%, O 36%"}, {"frequency_cm-1": 144, "symmetry": "A1", "area_percent_of_strongest": null, "kinetic_energy_and_motion": "Br 51%, O 31%"}, {"frequency_cm-1": 206, "symmetry": "B2", "area_percent_of_strongest": null, "kinetic_energy_and_motion": "O 44%, V 38%, Mn 17%"}, {"frequency_cm-1": 210, "symmetry": "A2", "area_percent_of_strongest": null, "kinetic_energy_and_motion": "O 98%"}, {"frequency_cm-1": 219, "symmetry": "B1", "area_percent_of_strongest": null, "kinetic_energy_and_motion": "O 96%"}, {"frequency_cm-1": 270, "symmetry": "B2", "area_percent_of_strongest": null, "kinetic_energy_and_motion": "O 63%, Mn 33%"}, {"frequency_cm-1": 321, "symmetry": "A1", "area_percent_of_strongest": null, "kinetic_energy_and_motion": "O 63%, V 36%"}, {"frequency_cm-1": 323, "symmetry": "B1", "area_percent_of_strongest": null, "kinetic_energy_and_motion": "O 76%, V 24%"}, {"frequency_cm-1": 337, "symmetry": "A2", "area_percent_of_strongest": null, "kinetic_energy_and_motion": "O 87%"}, {"frequency_cm-1": 355, "symmetry": "A1", "area_percent_of_strongest": null, "kinetic_energy_and_motion": "O 88%"}, {"frequency_cm-1": 368, "symmetry": "B2", "area_percent_of_strongest": null, "kinetic_energy_and_motion": "O 81%, V 19%"}, {"frequency_cm-1": 379, "symmetry": "B2", "area_percent_of_strongest": null, "kinetic_energy_and_motion": "O 67%, Mn 20%"}, {"frequency_cm-1": 516, "symmetry": "A1", "area_percent_of_strongest": null, "kinetic_energy_and_motion": "O 66%, V 34%"}, {"frequency_cm-1": 560, "symmetry": "A2", "area_percent_of_strongest": null, "kinetic_energy_and_motion": "V 71%, O 29%"}, {"frequency_cm-1": 690, "symmetry": "B1", "area_percent_of_strongest": null, "kinetic_energy_and_motion": "O 79%, V 21%; stretches V–O"}, {"frequency_cm-1": 858, "symmetry": "B2", "area_percent_of_strongest": null, "kinetic_energy_and_motion": "O 72%, V 28%; stretches V–O"}, {"frequency_cm-1": 910, "symmetry": "B2", "area_percent_of_strongest": null, "kinetic_energy_and_motion": "O 86%; stretches V–O"}, {"frequency_cm-1": 947, "symmetry": "A1", "area_percent_of_strongest": null, "kinetic_energy_and_motion": "O 74%, V 26%; stretches V–O"}, {"frequency_cm-1": 972, "symmetry": "B2", "area_percent_of_strongest": null, "kinetic_energy_and_motion": "O 81%, V 19%; stretches V–O"}, {"frequency_cm-1": 998, "symmetry": "A1", "area_percent_of_strongest": null, "kinetic_energy_and_motion": "O 75%, V 25%; stretches V–O"}], "optical_modes_by_where_symmetry_allows_them": {"Raman": "5A2", "Raman and infrared": "11A1 + 8B1 + 12B2"}, "mean_electronic_permittivity_in_PBEsol": null}, "ground_state": {"method": "r²SCAN+U", "program": "dft", "energy_above_hull_meV_per_atom": 11, "magnetic_order": "antiferromagnetic"}, "notes_on_the_results": {"notes": ["Its lines under 50 cm⁻¹ aren't counted among the strongest, in the shares or in the efficiencies. They lie close to the laser's own line, and their areas go nearly as the inverse square of an unsure frequency. As calculated, and in percent of the strongest line above 50 cm⁻¹, those areas are under 1 at 25, under 1 at 43 and under 1 at 49 cm⁻¹.", "By the unsettled areas, the line of largest area above 50 cm⁻¹, at 947 cm⁻¹ and of symmetry A1, has an efficiency of 3537 × 10⁻⁹ per cm and steradian, and 57% of the area of all the transverse lines above 50 cm⁻¹. Together, they have 6216 × 10⁻⁹ per cm and steradian.", "In the vibration at 947 cm⁻¹, with the largest move of an atom taken as 0.1 Å, the first-order changes of length include −0.03 to +0.13 Å for V–O (1.62 to 1.79 Å long, and changing most at 1.67) and −0.09 Å for Mn–O (2.03 Å long).", "For the three strongest lines above 50 cm⁻¹ by the unsettled areas, the sites with at least 15% of the kinetic energy are: O2 (72%) and V (26%) in the A1 line at 947 cm⁻¹; O2 (60%) and V (36%) in the A1 line at 321 cm⁻¹; O3 (72%) and V (25%) in the A1 line at 998 cm⁻¹. An element's sites are numbered in the structure's order.", "With a least direct gap of only 1.30 eV in PBEsol, the Raman strengths are rough, and in our test a gap of 1.2 eV gave ZnO the wrong strongest line. They grow fast as a gap narrows, so any error in the gap shows in them, and a laser of 2.33 eV that is near the real gap, or above it, gives other strengths, by resonance.", "Polar modes are given at their transverse frequencies, with only the Raman area that is scattered within about 15 cm⁻¹ of those. Their longitudinal and oblique waves scatter at other frequencies, up to 1015 cm⁻¹, and are left out of the lines, the total and the shares.", "In its harmonic spectrum, by frozen waves, a mode at Γ or on the zone's boundary is too soft, beside the calculation's noise, to be sure of its frequency or that it's real."]}, "run_times": {"this_property": ["r²SCAN+U finite-difference Γ-point phonons with their ground state (26 atoms, 32 k-points, spin-polarised): 13 min on 16 vCPUs (AMD EPYC).", "PBEsol single point (26 atoms, 18 k-points, spin-polarised): 23 s on 4 vCPUs (Intel Xeon).", "PBEsol single point, 2 runs (26 atoms, spin-polarised): 19 s (32 k-points) and 37 s (75 k-points) on 16 vCPUs (Intel Xeon).", "PBEsol DFPT Raman tensors and χ⁽²⁾ with their ground state (26 atoms, 3×3×3 k-mesh, 4×4×4 k-mesh for the field's response in a reduced basis, spin-polarised): 55 min on 16 vCPUs (Intel Xeon).", "PBEsol DFPT permittivity and Born charges with their ground state (26 atoms, 32 k-points, further k-points of its own for the field's response, spin-polarised): 1.9 min on 16 vCPUs (Intel Xeon).", "PBEsol single point with band energies, 3 runs (26 atoms, 75 k-points, spin-polarised): from 32 s (bands at 15 k-points) to 69 s (bands at 48 k-points) on 16 vCPUs (Intel Xeon), summing to 2.8 min.", "Together these used 19 vCPU-hours."]}}